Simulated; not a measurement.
{"formula": "ZrMnPt6", "space_group": "P4/mmm", "property": "magnetic moments under pressure", "method": {"name": "r²SCAN, from cells of slightly less and more volume with the shape and atoms relaxed, at 0 K", "program": "dft", "known_error": "In our tests of r²SCAN on three strongly magnetic metals, the net moment's fall with pressure was within 12% of the measured one in two of them, but three times too small in YFe₂, and in 29 crystals whose d ln m/d ln V was 1 or more, another meta-GGA found no magnetic order in half, and typically differed by a factor of two in the rest."}, "notes": ["The values leave out spin–orbit coupling.", "The remaining notes are on the crystal's structure and ground state.", "r²SCAN can give a metal moments that are too large, or that the real one lacks, and can choose the wrong order."], "structure": {"cell": {"a": 3.977, "c": 7.909}, "sites": [["Zr", "1a", 0, 0, 0], ["Mn", "1b", 0, 0, 0.5], ["Pt", "1c", 0.5, 0.5, 0], ["Pt", "1d", 0.5, 0.5, 0.5], ["Pt", "4i", 0, 0.5, 0.2539]], "relaxed_in": "r²SCAN", "starting_structure": "a calculated one from the Alexandria database"}, "values": {"log_moment_slope_with_log_volume": 0.38, "hydrostatic_bulk_modulus_GPa": 231}, "ground_state": {"method": "r²SCAN", "program": "dft", "energy_above_hull_meV_per_atom": 0, "magnetic_order": "ferromagnetic"}, "notes_on_the_results": {"notes": ["With 2% less and more volume (steps of 0.02 in ln V), and the shape and atoms relaxed, in the same magnetic order, the pressure changes by +4.86 and −4.39 GPa, which is a bulk modulus of 231 GPa. Each 1% of volume changes a by 0.34% and c by 0.31%.", "The integral of the spin density's size, which is 0.67 μB per atom, changes by −0.76% when squeezed and by +0.75% when stretched, so d ln m/d ln V is 0.38. The net moment changes by −0.039 and +0.038 μB per formula unit."]}, "run_times": {"this_property": ["r²SCAN relaxation in a fixed cell, 5 runs (8 atoms, 810 k-points, spin-polarised): from 11 s (1 step) to 25 s (3 steps) on 16 vCPUs (AMD EPYC), summing to 83 s."]}}